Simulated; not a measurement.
{"formula": "Ba2SnOF6", "space_group": "Cc", "property": "spontaneous polarisation and its reversal", "method": {"name": "r²SCAN, by the Berry phase along a path from a relaxed non-polar structure, at 0 K", "program": "The DFT code, with our own scripts for that structure, the path, the branch and the barrier", "known_error": "In our tests on 22 ferroelectric phases, the polarisation at 0 K was typically 28% from the one measured at finite temperature and usually too high, by half or more in all five with barriers under 5 meV per atom. At worst it was 6.6 times the measured one in SrBi₂Ta₂O₉ and 3.5 times in Sn₂P₂S₆, or 1.9 and 2.3 times other published values, which we took up only after seeing those misses. No measurement tests the barrier or the field."}, "notes": ["The polarisation is the change from the reference, a non-polar structure halfway to the reversed crystal, on the one branch that the Berry phase follows over 7 points of a path from there to the crystal, which are interpolated and not relaxed. It is the charge that this route carries, and one that moves other atoms, or turns whole molecules, can give another size or the opposite sign.", "The components add as vectors along the cell's oblique axes, and so aren't projections.", "The reference was relaxed with its symmetry held, and is given with its own axes, origin and order of sites.", "The ideal field comes from the path's steepest slope of the energy against the polarisation, with the whole crystal turning over at once. Real crystals switch at far lower fields, by moving the walls between domains, if they don't break down first.", "Of six far references that were found, DFT was given only the one that a learned potential, PET-OMat, chose after relaxing each itself. No value here is the potential's.", "References were sought only in the crystal's primitive cell. An antipolar order that needs a larger cell wasn't tried, and could lie far lower, even below the crystal.", "Where a cation has a lone pair, as Pb, Bi and Sn can, r²SCAN can greatly overstate the polar distortion, as it did in PbTiO₃ and Sn₂P₂S₆.", "The values leave out spin–orbit coupling.", "The remaining notes are on the crystal's structure and ground state.", "The gap of a halide in r²SCAN is typically 25 to 35% too narrow, by our tests."], "caution": "Some of these results are doubtful; see the notes after them.", "structure": {"cell": {"a": 11.584, "b": 9.526, "c": 7.206, "beta": 126.39}, "sites": [["Ba", "4a", 0, 0.1172, 0], ["Ba", "4a", 0.2077, 0.3252, 0.6569], ["Sn", "4a", 0.3835, 0.0018, 0.5587], ["O", "4a", 0.3818, 0.0805, 0.8071], ["F", "4a", 0.0113, 0.1416, 0.379], ["F", "4a", 0.0715, 0.4003, 0.1879], ["F", "4a", 0.1883, 0.0905, 0.8976], ["F", "4a", 0.2838, 0.1834, 0.3826], ["F", "4a", 0.3218, 0.4603, 0.0492], ["F", "4a", 0.4918, 0.1723, 0.2355]], "relaxed_in": "r²SCAN", "starting_structure": "a guess, made by putting other elements into another crystal's structure, and relaxing or resizing it with learned potentials"}, "values": {"spontaneous_polarisation_μC_per_cm2": 29.9, "switching_barrier_upper_bound_meV_per_atom": 104, "polar_well_depth_upper_bound_meV_per_atom": 25.8, "ideal_switching_field_upper_bound_MV_per_cm": 101, "its_components_along_the_axes_μC_per_cm2": {"a": 37.1, "c": 21.7}, "quanta_between_branches_μC_per_cm2": {"a": 58.0, "c": 36.1}, "shifts_along_the_polarisation_Å": {"Ba1": 0.28, "Ba2": 0.51, "Sn": 0.67, "O": 0.66, "F1": -0.82, "F2": 0.44, "F3": 0.07, "F4": -0.25, "F5": 0.1, "F6": 0.46}, "reference_band_gap_eV": 4.58, "reference_energy_above_the_crystal_meV_per_atom": 96.1, "reference_structure": {"space_group": "C2/c", "cell": {"a": 11.746, "b": 9.322, "c": 7.538, "beta": 124.11}, "sites": [["Ba", "8f", 0.1586, 0.3593, 0.1609], ["Sn", "4e", 0, 0.0033, 0.25], ["O", "4a", 0, 0, 0], ["F", "4e", 0, 0.2272, 0.25], ["F", "4e", 0, 0.5249, 0.25], ["F", "8f", 0.1301, 0.1766, 0.8663], ["F", "8f", 0.2129, 0.081, 0.4122]]}}, "ground_state": {"method": "r²SCAN", "program": "dft", "energy_above_hull_meV_per_atom": 4, "magnetic_order": "none"}, "notes_on_the_results": {"notes": ["The shifts of the crystal's sites run from the reference to the crystal, and are measured from the mean of the F atoms. The largest shift in any direction is 1.24 Å, of F.", "The path has a hump, 66% of the way from the crystal to the reference. It may be far smaller or absent on a better path, and another route could be easier. Without the hump, the barrier would be the reference's own height.", "The path has a gap at every point that was calculated.", "The search went on to far references, which take a large shear, or a shift of over 1.2 Å for some atom or 0.56 Å as a root mean square. Their paths' values are printed only for comparison, since a real crystal may well not switch by so long a route.", "A far one, in space group C2/c, lies 25.8 meV per atom above the crystal, which is lower than any near one, and so sets the depth of the polar well. Its unrelaxed path's barrier is 31.3 meV per atom, and it carries 29.9 μC/cm²."]}, "run_times": {"this_property": ["r²SCAN relaxation, 4 runs (20 atoms): from 6 s (3×3×3 k-mesh, 2 steps) to 15 s (32 k-points, 9 steps) on 16 vCPUs, summing to 42 s.", "r²SCAN single point, 2 runs (20 atoms): 9 s (5×5×5 k-mesh) and 11 s (120 k-points) on 16 vCPUs (AMD EPYC).", "r²SCAN single point with band energies, 2 runs (20 atoms, 3×3×3 k-mesh): 13 s (bands at 73 k-points) and 17 s (bands at 75 k-points) on 16 vCPUs (AMD EPYC).", "r²SCAN single point with band energies, 2 runs (20 atoms, 3×3×3 k-mesh): 14 s (bands at 10 k-points) and 17 s (bands at 13 k-points) on 4 vCPUs (AMD EPYC).", "r²SCAN single point with Berry-phase polarisation, 17 runs (20 atoms, 4×4×4 k-mesh): 22 to 34 s each on 4 vCPUs, summing to 8.6 min.", "The learned potential PET-OMat, screening of polarisation-switching paths (20 atoms, 6 paths): 41 s on 4 vCPUs (AMD EPYC).", "Together these used 64 vCPU-minutes."]}}